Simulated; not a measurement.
{"formula": "CuMnS2", "space_group": "I-42d", "property": "orbital make-up of the electronic states", "method": {"name": "r²SCAN, with Löwdin's projections of the states", "program": "our DFT code", "known_error": "In our tests on 61 crystals, our DFT code and VASP agreed within 0.05 eV on a centre and 1 point on a share nine times in ten, but another choice of orbitals often changes a share by 10 to 60% of itself, and typically moves a centre by 0.1 eV, or by 0.3 for an early metal's d and 0.7 for a metal's p."}, "notes": ["Our DFT code projects the states on free atoms' orbitals, made orthogonal by Löwdin's method, and our own script averages over energy, so counts and shares are approximate.", "A shell's centre is the mean energy of the middle 80% of its filled states, over all its element's atoms, and its marks are the means around their 10% and 90% points. Its count includes its share of the bonds, so a formally empty shell has one too.", "Energies are from the Fermi level, and states are counted down to −12 eV, or −17 for S 3p. A shell may have gaps between its marks, so its centre is a mean and needn't be a level. Weight in a distant band can pull a mark far out, and the centre too.", "Densities of states are of both spins, and are converged to about 5%, except beside narrow peaks and in dips. Those at the Fermi level are averaged over about 0.1 eV, so beside a steep edge they take in its tail.", "The rest of the states lies in shells that aren't named, such as most elements' outer s, or in no orbital, as between the atoms. Most metals' empty p shells aren't projected on, so their neighbours' counts and shares take in part of that weight.", "The remaining notes are on the crystal's structure and ground state.", "Without a U, r²SCAN can turn an insulating sulfide or selenide with moments into a metal, as r²SCAN did GaV₄S₈ in our tests, though most such metals had no gap in HSE06 either.", "r²SCAN can give a metal moments that are too large, or that the real one lacks, and can choose the wrong order."], "caution": "The crystal's structure or ground state is in some doubt; see the notes after the results.", "values": {"filled_shells": {"Cu 3d": {"electrons_per_atom": 9.6, "centre_eV": -2.37, "lower_mark_eV": -4.2, "upper_mark_eV": -0.9}, "Mn 3d": {"electrons_per_atom": 5.3, "centre_eV": -3.07, "lower_mark_eV": -4.7, "upper_mark_eV": -1.1}, "S 3p": {"electrons_per_atom": 4.9, "centre_eV": -3.61, "lower_mark_eV": -5.3, "upper_mark_eV": -0.8}}, "states_at_the_fermi_level_per_eV_per_atom": 0.45, "mean_states_per_eV_per_atom_in_ranges_from_the_fermi_level": {"−1.5 to 0 eV": 0.85, "−0.3 to 0 eV": 0.46, "0 to 0.3 eV": 0.36, "0 to 1.5 eV": 0.18}, "shares_at_the_fermi_level_percent": {"S 3p": 53, "Cu 3d": 26, "Mn 3d": 17, "the rest": 5}, "states_at_the_fermi_level_per_eV_per_atom_of_its_element": {"Cu 3d": 0.46, "Mn 3d": 0.3, "S 3p": 0.48}}, "structure": {"cell": {"a": 5.317, "c": 10.72}, "sites": [["Cu", "4a", 0, 0, 0], ["Mn", "4b", 0, 0, 0.5], ["S", "8d", 0.2386, 0.25, 0.125]], "relaxed_in": "r²SCAN", "starting_structure": "a calculated one from the Open Quantum Materials Database"}, "ground_state": {"method": "r²SCAN", "program": "our DFT code", "energy_above_hull_meV_per_atom": 14, "magnetic_order": "ferromagnetic"}, "notes_on_the_results": {"notes": ["Within 1.5 eV of the Fermi level the density of states, per eV and atom and averaged over about 0.1 eV, is highest (1.30) at −0.95 eV. It stays above half of that from −2.63 to −0.53 eV, which reaches beyond those 1.5 eV. Within 1.5 eV of the Fermi level it is lowest (0.039) at +1.25 eV.", "The remaining notes are on the crystal's structure and ground state.", "The Mn ions lie on a symmetry axis and, by a rough count from the net moment, may have their d level partly filled, and no run started from a Jahn–Teller distortion that alternates from ion to ion. So r²SCAN could have missed a gap that needs such a distortion, or an order of the orbitals or charges."]}, "run_times": {"this_property": ["Our DFT code, r²SCAN single point with density of states (8 atoms, 8×8×8 k-mesh, 14×14×14 k-mesh for the density of states, spin-polarised): 54 s on 16 vCPUs (AMD EPYC)."]}}